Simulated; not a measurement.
{"formula": "CsFeUN3", "space_group": "P2_1/m", "property": "magnetic ground state among collinear orders", "method": {"name": "r²SCAN", "program": "dft", "known_error": "On compounds of Ce, Yb and the actinides in our tests, it told rightly whether a magnet has a net moment or is an antiferromagnet in 29 of 41, and gave moments to 30 of 43 that have no magnetic order. Its competing phases and elements may have used any of our builds. Put on one zero, their energies agreed within 0.13 meV per atom in nine of ten, but about one magnetic run in fifty ended in another state."}, "notes": ["The moments are spins alone, and a site's is that within a sphere whose radius is about 0.4 of its atom's shortest bond.", "A label such as N1 counts that element's sites, in the structure's order.", "The values with spin–orbit coupling rest on a further run, with no atom moved and the spins started along c. All the others leave it out. A small change in an actinide's spin doesn't show that the coupling matters little.", "A partly filled 5f shell has several states in r²SCAN, and a calculation can end in one that is up to 0.1 eV per atom above the lowest, with another gap and another ranking of the magnetic orders. In our tests against measurement, r²SCAN bound U₂N₃ too strongly, by 0.12 to 0.15 eV per atom, though it had UN's formation energy right.", "The moments on uranium are the spins alone, without the orbital moment, which opposes the spin and is usually as large or larger. The real moments on uranium, and their order, may be quite different, or they may vanish.", "The fillings of the 5f orbitals in these states weren't compared, so some of the difference between them may not be a coupling of the spins.", "r²SCAN puts the filled 5f levels of uranium too high and the empty ones too low, so the real gap may be much wider than r²SCAN's.", "The ground state's two gaps alone don't show whether spin–orbit coupling has inverted the bands.", "With spin–orbit coupling a gap in r²SCAN is usually too narrow, unless the bands are inverted, so it needn't be nearer the real one than the gap without."], "caution": "Some of these results are doubtful; see the notes after them.", "structure": {"cell": {"a": 8.315, "b": 3.536, "c": 8.503, "beta": 111.03}, "sites": [["Cs", "2e", 0.2193, 0.25, 0.244], ["Fe", "2e", 0.0746, 0.25, 0.6013], ["U", "2e", 0.667, 0.25, 0.1515], ["N", "2e", 0.1685, 0.25, 0.8433], ["N", "2e", 0.5072, 0.25, 0.8751], ["N", "2e", 0.8415, 0.25, 0.4331]], "relaxed_in": "r²SCAN", "starting_structure": "a calculated one from the Alexandria database"}, "values": {"magnetic_order": "antiferromagnetic", "kind_of_order_is_decided_in_this_method": true, "net_moment_μB_per_formula_unit": 0.0, "site_moments_μB": {"Fe": [2.79, -2.79], "U": [0.89, -0.89, 0.03, -0.03], "N1": [0.09, -0.09, 0.04, -0.04], "N3": [0.06, -0.06, 0.03, -0.03]}, "with_spin_orbit": {"sizes_of_spin_moments_μB": {"Fe": 2.78, "U": {"from": 0.04, "to": 0.76}}}, "without_it_on_the_same_k_points": {"sizes_of_spin_moments_μB": {"Fe": 2.79, "U": {"from": 0.03, "to": 0.89}}}, "list_of_orders": [{"order": "spins opposed in half of the Fe–Fe pairs at 2.47 Å, half of the U–U pairs at 3.51 Å, all at 3.54 Å and half of the Fe–U pairs at 4.10 Å", "energy_meV_per_magnetic_atom": -171}, {"order": "spins opposed in all of the Fe–Fe pairs at 2.47 Å, none of the U–U pairs at 3.51 Å, none at 3.54 Å and none of the Fe–U pairs at 4.10 Å", "energy_meV_per_magnetic_atom": -114}, {"order": "spins opposed in all of the Fe–Fe pairs at 2.47 Å, all of the U–U pairs at 3.51 Å, none at 3.54 Å and none of the Fe–U pairs at 4.10 Å", "energy_meV_per_magnetic_atom": -114}, {"order": "spins opposed in all of the Fe–Fe pairs at 2.47 Å, none of the U–U pairs at 3.51 Å, none at 3.54 Å and all of the Fe–U pairs at 4.10 Å", "energy_meV_per_magnetic_atom": -101}, {"order": "parallel spins", "energy_meV_per_magnetic_atom": 0}]}, "ground_state": {"method": "r²SCAN", "program": "dft", "energy_above_hull_meV_per_atom": 22}, "notes_on_the_results": {"notes": ["By their coarse meshes of k-points, the list's energies can be several meV off.", "Spins are opposed in half of the Fe–Fe pairs at 2.47 Å and in half of the Fe–U pairs at 2.99 Å. The spins form alternating (012) layers, 2.7 Å apart. The pairs that N bridges at over 140° are Fe–N–U at 4.10 Å (148°), all opposed.", "This is the lowest state found from 36 collinear starts. The list's distances and energies, per magnetic atom, are from rougher runs with fewer k-points, on one structure close to the final one. The order that ends lowest has half of Fe–Fe at 2.47 Å, all of U–U at 3.51 Å and all of Fe–U at 4.10 Å opposed. With the two compared states relaxed and with the full k-points, this state lies 114 meV per magnetic atom below parallel spins. The list leaves out further states, from −94 up. In the list, the states at −171, −101 and 0 are metals. The atoms that count as magnetic here are all of the Fe and half of the U.", "In its magnetic order, a distortion shifts atoms by up to 0.08 Å, which is averaged out in the structure that is given. Before that averaging, half of U has 6 N at 2.18 to 2.31 Å and half has 6 N at 2.25 to 2.32 Å; Fe has 4 N (2 at 1.93, 1 at 1.96 and 1 at 1.99 Å)."]}}